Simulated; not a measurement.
{"formula": "Zr3O3N2", "space_group": "Cmcm", "property": "point defect", "of": {"defect": "S on N's site"}, "method": {"name": "r²SCAN supercell at one k-point, searched from several starting structures in PBEsol, relaxed in VASP, given its energies by single points in our DFT code, corrected for its size, and set against HSE06's band edges", "program": "VASP 6.6.1 for the supercells' structures, with our DFT code for their energies, our DFT code for the band edges and the permittivity, and pydefect 0.10.1 for the correction", "known_error": "Twenty donors' levels were 0.15 eV from measured ones on average, but the seven deeper than 0.1 eV were 0.4 off and the worst 1.4; formation energies were 0.5 eV off for Schottky and Frenkel pairs, nearly all in halides, and a like calculation of neutral oxygen vacancies was 0.8 eV off. All those tests but the oxygen vacancies' had VASP's energies for the supercells, and not our DFT code's. The cells weren't relaxed again in our DFT code, which would usually change the energies only slightly."}, "notes": ["Charges from +1 to −3 were calculated, in a supercell of 80 atoms whose images lie 10.6 Å apart. There, at one mean-value k-point, away from Γ, VASP relaxed 20 defect structures with PBEsol, and then, with r²SCAN, the best at each charge that the defect held. A relaxation stops, often at its first step in the second functional, once it is predicted to gain under 4 meV more in the first or 8 meV in the second, and that gain is counted. One that runs out of steps may have up to 50 meV left. The size correction (after Kumagai and Oba) uses a static permittivity of 13 to 25 by axis.", "Each charge's spin was chosen at a k-point that splits degenerate levels, and in PBEsol unless another came close there, so a higher one may be the true one. Only the nearest neighbours are listed, so longer bonds may be left out. HSE06 often makes so wide a gap too narrow, by a few tenths of an eV or, in the widest, by over 2 eV, so levels may lie further from one edge or both than is given, and one just inside the true gap may be missed. The edges' error also passes into the formation energies of charged states, and of those with a shallow or localised carrier.", "The remaining notes are on the crystal's structure and ground state.", "The gap in r²SCAN is typically 20 to 30% too narrow, by our tests."], "caution": "Some of these results are doubtful; see the notes after them.", "structure": {"cell": {"a": 4.048, "b": 10.643, "c": 10.646}, "sites": [["Zr", "4c", 0, 0.1909, 0.25], ["Zr", "8f", 0, 0.1434, 0.5577], ["O", "4c", 0, 0.753, 0.25], ["O", "8f", 0, 0.0436, 0.1156], ["N", "8f", 0, 0.2987, 0.0789]], "relaxed_in": "r²SCAN", "starting_structure": "a calculated one from the Materials Project"}, "values": {"host_band_gap_eV": 4.08, "stable_charges": [1, -1, -3], "transition_levels": [{"charges": "+1/-1", "above_valence_band_eV": 3.52, "below_conduction_band_eV": 0.56}, {"charges": "-1/-3", "above_valence_band_eV": 3.65, "below_conduction_band_eV": 0.43}], "formation_energy_with_fermi_level_at_valence_band_top_eV": {"+1": -0.24, "-1": 6.8, "-2": 11.0, "-3": 14.09}, "formation_energy_with_fermi_level_in_mid_gap_eV": 1.8, "growth_for_these_energies": {"favours_the_defect": "most", "chemical_potentials_from_elements_at_0_K_eV": {"S": -2.1, "N": -1.1}, "in_equilibrium_with": ["the phases into which the crystal would decompose, in its place", "solid ZrO₂ from the Materials Project", "solid Zr₂ON₂ from the Materials Project", "solid ZrN from our own calculations", "solid Zr₂N₂S from the Materials Project"]}, "unpaired_electrons": {"+1": 0, "-1": 2, "-3": 0}}, "ground_state": {"method": "r²SCAN", "program": "our DFT code", "energy_above_hull_meV_per_atom": 7, "magnetic_order": "none"}, "notes_on_the_results": {"notes": ["Aligned by the mean electrostatic potential, HSE06's valence-band top lies 0.53 eV below r²SCAN's, and its conduction-band bottom 0.30 eV above r²SCAN's, whose gap is 3.25 eV with the supercell's settings. Unless it is said below, a deep level stays put while those edges move, so its depth changes by that edge's shift.", "The formation energies and levels are from single points in our DFT code with r²SCAN, at the same k-point, on the structures that VASP relaxed: the perfect cell's and the defect's at charges of +1, 0, −1, −2 and −3, and also as the trapped electron distorts it. The elements' energies are our DFT code's too, as the chemical potentials are. The structures, the spins, the orbitals that decide which states count and the relaxation that follows a capture are VASP's. So are r²SCAN's own gap and band edges above.", "The level (+1/−1) takes more than one electron at once (negative U), and there the charge 0 lies 0.12 eV higher with its electron self-trapped (and its self-interaction taken out). The level (−1/−3) takes more than one electron at once (negative U), and there the charge −2 lies 0.55 eV higher.", "At a charge of +1, it has 4 Zr at 2.41 to 2.75 Å and 2 O at 2.92 Å, where N had 4 Zr at 2.13 to 2.20 Å and 2 O at 2.77 Å, and lies 0.6 Å off the site. At a charge of −1, with two unpaired electrons and 76% of the atoms' spin on four Zr, it has 3 Zr at 2.52 to 2.66 Å and 4 O at 2.88 to 3.05 Å, where N had 4 Zr at 2.13 to 2.20 Å and 2 O at 2.77 Å (of which 1 Zr is now 3.97 Å away), and lies 1.7 Å off the site. At a charge of −3, it has 3 Zr at 2.57 to 2.70 Å and 2 O at 2.86 Å, where N had 4 Zr at 2.13 to 2.20 Å (of which 1 Zr is now 4.07 Å away), and lies 1.9 Å off the site.", "These energies put the crystal 7 meV per atom above its competing phases of other formulas, which is within the functional's error, so it is taken as level with them, which narrows the chemical potentials' range or fixes them.", "The following capture's numbers are only for information, and aren't settled, since one of its two states is never stable. At a charge of 0 the defect can capture a hole from the valence-band top, which frees 3.64 eV. The atoms then move, by 2.4 amu^½ Å in mass-weighted distance, and give 0.82 eV to phonons, so the emission peaks at 2.82 eV. Of that relaxation, 0.24 eV is the correction for the cell's size, mostly for the ions' polarisation beyond it. The motion and its forces are only those within the cell. By the forces that set off that motion, the phonons' mean energy is 61 meV, and so the Huang–Rhys factor is 14. That makes the band 0.53 eV wide at half its height in the cold, and 0.58 eV at 300 K. The two states' parabolas cross 2.4 eV up, which is the classical barrier to capture without light. Any error in HSE06's gap passes into these energies. This capture is at the level (+1/0), 3.64 eV above the valence-band top and 0.44 eV below the conduction-band bottom. That isn't among the levels above, since the state at a charge of 0 misses being stable by 0.12 eV where it comes nearest. In that state the electron traps itself. It is shared by two Zr, which close from 3.47 to 3.24 Å and hold 49% and 26% of its orbital.", "With the Fermi level at the valence-band top, the formation energy is 3.40 eV at a charge of 0. By these runs that charge is never stable.", "N₂ and O₂ are taken as no richer than at 1000 K and 1 bar, and all else is at 0 K. With the Fermi level less than 0.24 eV above the valence-band top its energy is below zero, so it would form until it had pushed the Fermi level back. The supercell's shape and volume were held, and the strain around this S reaches its images, so the formation energies may be too high or too low.", "Another form of this crystal is 4 meV per atom lower, so this one may be unstable to a distortion that this supercell can't hold."]}, "run_times": {"this_property": ["Our DFT code, r²SCAN single point, 8 runs: from 5 s (16 atoms, 48 k-points) to 77 s (80 atoms, 1 k-point, spin-polarised, charged cell) on 4 vCPUs, summing to 4.9 min.", "Our DFT code, HSE06 single point with band energies (16 atoms, 24 k-points, bands at 2 k-points): 43 s on 16 vCPUs (Intel Xeon).", "Our DFT code, r²SCAN single point with band energies (16 atoms, 96 k-points, bands at 4 k-points): 10 s on 4 vCPUs (AMD EPYC 9R45).", "Our DFT code, r²SCAN DFPT Γ-point phonons, permittivity and Born charges with their ground state (16 atoms, 48 k-points, further k-points of its own for the field's response): 45 s on 16 vCPUs (AMD EPYC).", "pydefect, finite-size charge corrections, 30 runs: 2 to 5 s each on 4 vCPUs, summing to 80 s.", "Our DFT code, r²SCAN single point with band energies (16 atoms, 96 k-points, bands at 15 k-points): 14 s on 4 vCPUs (Intel Xeon).", "Its runs, timed or not, include those on the perfect crystal, and any on an element, but not those behind its hull of competing phases."]}}